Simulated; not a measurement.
{"formula": "C7H11N3O2S", "space_group": "P-1", "property": "Bader charges", "method": {"name": "r²SCAN+rVV10, with Bader's analysis of the density", "program": "our DFT code", "known_error": "In our tests on over 100 crystals, our DFT code's and VASP's mean charges of an element differed by 0.01 e in the median, and by about 0.3 e at most, in perchlorates, where our DFT code's match a calculation with all the electrons."}, "notes": ["Sites are numbered by element in the order of the structure's list, and are given only where an element's atoms differ by 0.05 e or more.", "A Bader charge is not an oxidation state: in a salt it's usually smaller, and in an alloy it also counts how the atoms share the space.", "Our own script averages the atoms' charges, and gives any maximum of the density on a bond between two like atoms of a non-metal or metalloid to those atoms.", "The remaining notes are on the crystal's structure and ground state.", "In a crystal of molecules, the gap in r²SCAN+rVV10 was typically 35 to 45% narrower than by G₀W₀ in our tests."], "structure": {"cell": {"a": 6.404, "b": 7.398, "c": 9.786, "alpha": 96.45, "beta": 96.11, "gamma": 102.65}, "sites": [["C", "2i", 0.0539, 0.4879, 0.34], ["C", "2i", 0.1327, 0.2579, 0.7347], ["C", "2i", 0.2088, 0.3095, 0.8906], ["C", "2i", 0.2555, 0.7691, 0.3499], ["C", "2i", 0.2658, 0.4895, 0.3864], ["C", "2i", 0.3251, 0.9734, 0.3499], ["C", "2i", 0.3875, 0.2117, 0.9304], ["H", "2i", 0.0866, 0.9189, 0.0546], ["H", "2i", 0.0821, 0.1064, 0.7088], ["H", "2i", 0.269, 0.4609, 0.9151], ["H", "2i", 0.2685, 0.3066, 0.6788], ["H", "2i", 0.2755, 0.0485, 0.439], ["H", "2i", 0.2568, 1.0198, 0.257], ["H", "2i", 0.3314, 0.3746, 0.4155], ["H", "2i", 0.3335, 0.0603, 0.899], ["H", "2i", 0.4402, 0.2391, 0.042], ["H", "2i", 0.5003, 0.0137, 0.3581], ["H", "2i", 0.5266, 0.262, 0.8777], ["O", "2i", 0.0966, 0.8106, 0.6384], ["O", "2i", 0.3035, 0.6444, 0.7283], ["N", "2i", 0.0491, 0.6679, 0.3159], ["N", "2i", 0.1258, 0.6629, 0.677], ["N", "2i", 0.3887, 0.6636, 0.392], ["S", "2i", 0.0125, 0.7361, 1.005]], "relaxed_in": "r²SCAN+rVV10", "starting_structure": "a measured one from the Crystallography Open Database"}, "values": {"mean_charges_e": {"C": 0.38, "H": 0.06, "O": -0.52, "N": -0.76, "S": -0.02}, "charges_of_unlike_sites_e": {"C1": 0.79, "C2": 0.33, "C3": -0.04, "C4": 1.05, "C5": 0.57, "C6": 0.0, "C7": -0.02, "H1": -0.04, "H2": 0.08, "H3": 0.07, "H4": 0.12, "H5": 0.07, "H6": 0.04, "H7": 0.15, "H8": 0.02, "H9": 0.04, "H10": 0.09, "H11": 0.03, "N1": -1.31, "N2": 0.25, "N3": -1.23}, "mean_basin_volumes_Å3": {"C": 8.4, "H": 6.2, "O": 16.4, "N": 11.0, "S": 27.2}}, "ground_state": {"method": "r²SCAN+rVV10", "program": "our DFT code", "energy_above_hull_meV_per_atom": 323, "magnetic_order": "none"}, "run_times": {"this_property": ["Our DFT code, r²SCAN+rVV10 single point with Bader charges (48 atoms, 100 k-points): 49 s on 16 vCPUs (Intel Xeon)."]}}